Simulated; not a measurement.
{"material": "ZrO2 with Al on 3.12% of the cation sites and F on 1.56% of the anion sites, stress-free", "series": ["Fluorite oxides with 1 Al on cation sites and 1 F on anion sites, in a cell of 32 formula units, stress-free: the host changes", "ZrO2 with 1 X on cation sites and 1 F on anion sites, in a cell of 32 formula units, stress-free: the element X changes", "ZrO2 with 1 Al on cation sites and 1 X on anion sites, in a cell of 32 formula units, stress-free: the element X changes", "ZrO2 with n Al on cation sites and n F on anion sites, in a cell of 32 formula units, stress-free: the number n changes"], "method": "Plane-wave PAW DFT in our DFT code, with static nuclei, in a neutral periodic cell of 32 formula units, Zr31AlO63F. Structures were searched with the learned potential PET-MAD, which also proposed the steps, and relaxed on r²SCAN+rVV10's forces at the k-point (¼, ¼, ¼). Values in r²SCAN, PBEsol and LDA are each relaxed again in that functional, on its own lattice, and HSE06's are single points on the r²SCAN+rVV10 structures. Energies, gaps and charges are taken on four k-points that include Γ, after a search for lower electronic states, which also tries spin in the main method, and in the others if the gap is narrow. A gap is between the last filled and the first empty level there, a defect's included. The smooth cutoff is centred at 570 eV, or 510 eV in HSE06. The cell's edges are free and its angles held, but for the monoclinic phase's own. The polar phase's long axis is a, its polar and spacer layers alternate along b, and its polar axis is c. Space groups are those of the pure oxides. Each phase was tested for a plateau by relaxing its atoms further, towards 0.001 eV/Å, and then its cell if they moved, and any fall of over 0.5 meV per formula unit was kept. The cations are in one fixed quasi-random arrangement. Coordinations are Hoppe's effective ones, with their weighted bond lengths. PET-MAD tried each compensating vacancy or guest anion on each site in turn, separately in each stress-free phase. The search for the tetragonal phase leans against forms in which Hf and Zr lose their eighth bond, and of two searches for a sevenfold phase, one that keeps it whole is preferred to one that half collapses. Two cells' levels are lined up by the mean electrostatic potential at their O atoms. There is no vibrational, surface or interface energy.", "known_errors": ["The checks against measurements give mean differences, for r²SCAN+rVV10 unless another method is named. Our marks were set beforehand. A value's is in brackets, and changes between compositions or stresses have to be within 50% of their size, with 80% going the right way.", "The polar phase's lattice constants, against measured ones of HfO2 with Ce, Y or Zr and of ZrO2: 0.6% off on 16 values (mark 1%). This met our marks.", "The HSE06 gap, against a film of Hf0.5Zr0.5O2: 6% too high on 1 value (mark 10%). This met our marks.", "The tetragonal phase's energy over the monoclinic's at 0 K, against the heats of that change in hot HfO2 and ZrO2: 28% too high on 2 values (mark 30%); the change is 98% off. This missed our marks.", "Whether the dopants with which one lab found a high remanent polarisation (Y, La, Sr, Ba, Nd, Sm and Er) favour polar over monoclinic HfO2, at 6.25%, more than those with a low one (Al, Ga, In, Mg, Co and Ni): 42 of 42 pairs go the right way. This met our marks. The order within either group wasn't tested.", "Which way HfO2's phases move with more Y, Sr, Ba, Mg or Ce, against experiment: 5 of 6 go the right way. This met our marks. The wrong one is Mg's.", "Other dopants weren't checked, nor the effects of vacancies or strain.", "VASP's r²SCAN+rVV10 differs by 6% on 23 energies (of 36 meV per formula unit on average).", "In undoped crystals, on 33 energies (of 47 meV per formula unit on average), the differences from the RPA are 6% for r²SCAN+rVV10, 33% for r²SCAN, 13% for PBEsol, 35% for LDA and 50% for HSE06.", "A doped cell's stress-free phases are searched twice, the second time harder. So a lower form may remain.", "Another quasi-random arrangement of the dopants changed 84 energies between phases by 24% on average, and 28 meV per formula unit at most."], "energy_over_the_polar_phase_meV_per_formula_unit": {"monoclinic (P2₁/c)": {"r²SCAN+rVV10": -31.8, "r²SCAN": -47.8, "PBEsol": -50.5, "LDA": -38.0, "HSE06": -61.3, "methods_agree_on_the_sign": "yes"}, "antipolar orthorhombic (Pbca)": {"r²SCAN+rVV10": -2.0, "r²SCAN": 3.1, "PBEsol": -1.0, "LDA": -4.5, "HSE06": 6.1, "methods_agree_on_the_sign": "no"}, "tetragonal (P4₂/nmc)": {"r²SCAN+rVV10": 16.1, "r²SCAN": 20.0, "PBEsol": 17.0, "LDA": 0.5, "HSE06": 21.8, "methods_agree_on_the_sign": "too close to tell"}}, "lowest_of_these": {"r²SCAN+rVV10": "monoclinic", "r²SCAN": "monoclinic", "PBEsol": "monoclinic", "LDA": "monoclinic", "HSE06": "monoclinic"}, "changes": {"from": "ZrO2, stress-free", "the monoclinic (P2₁/c) phase's energy over the polar phase's, in meV per formula unit": {"r²SCAN+rVV10": 2.4, "r²SCAN": 2.6, "PBEsol": 2.2, "LDA": 1.5, "HSE06": 1.4, "methods_agree_on_the_sign": "too close to tell"}, "the antipolar orthorhombic (Pbca) phase's energy over the polar phase's, in meV per formula unit": {"r²SCAN+rVV10": 11.8, "r²SCAN": 13.1, "PBEsol": 10.2, "LDA": 8.7, "HSE06": 13.5, "methods_agree_on_the_sign": "yes"}, "the tetragonal (P4₂/nmc) phase's energy over the polar phase's, in meV per formula unit": {"r²SCAN+rVV10": -10.7, "r²SCAN": -10.4, "PBEsol": -9.0, "LDA": -9.6, "HSE06": -9.9, "methods_agree_on_the_sign": "yes"}, "the polar phase's gap, in eV": {"r²SCAN+rVV10": 0.04, "r²SCAN": 0.05, "PBEsol": 0.03, "LDA": 0.03, "HSE06": 0.04, "methods_agree_on_the_sign": "too close to tell"}, "the polar phase's last filled and first empty levels, in eV": {"HSE06": [-0.01, 0.03]}}, "phases": {"polar orthorhombic (Pca2₁)": {"search": "PET-MAD relaxed 91 starts, of which 91 kept this phase, and r²SCAN+rVV10 refined 13.", "r²SCAN+rVV10": {"a_b_c_A": [5.275, 5.049, 5.08], "volume_per_cation_site_A3": 33.83, "by_element": {"Al": {"coordination": 6.0, "bond_A": 1.946, "bader_charge_e": 2.6}, "Zr": {"coordination": 6.7, "bond_A": 2.142, "bader_charge_e": 2.69}, "O": {"coordination": 3.4, "bond_A": 2.134, "bader_charge_e": -1.35}, "F": {"coordination": 1.6, "bond_A": 2.052, "bader_charge_e": -0.88}}, "mean_anion_shifts_from_fluorite_A": {"tetragonal_along_a": 0.368, "polar_along_c": 0.269, "antipolar_along_c": 0.277}, "rms_shift_from_the_pure_phase_A": 0.09}, "r²SCAN": {"a_b_c_A": [5.293, 5.06, 5.094]}, "PBEsol": {"a_b_c_A": [5.261, 5.04, 5.068]}, "LDA": {"a_b_c_A": [5.214, 5.005, 5.028]}, "gap_eV": {"r²SCAN+rVV10": 4.44, "r²SCAN": 4.45, "PBEsol": 3.9, "LDA": 3.93, "HSE06": 5.56}, "lowest_sites_found": [{"what": "F", "bonded_sites": ["Al", "Zr", "Zr"], "nearest_dopant_A": 2.0}]}, "monoclinic (P2₁/c)": {"search": "PET-MAD relaxed 91 starts, of which 91 kept this phase, and r²SCAN+rVV10 refined 13.", "r²SCAN+rVV10": {"a_b_c_A": [5.318, 5.13, 5.199], "angles_deg": [90.0, 90.0, 99.1], "volume_per_cation_site_A3": 35.01, "by_element": {"Al": {"coordination": 5.4, "bond_A": 1.936, "bader_charge_e": 2.6}, "Zr": {"coordination": 6.7, "bond_A": 2.138, "bader_charge_e": 2.68}, "O": {"coordination": 3.4, "bond_A": 2.131, "bader_charge_e": -1.35}, "F": {"coordination": 3.0, "bond_A": 2.247, "bader_charge_e": -0.84}}}, "r²SCAN": {"a_b_c_A": [5.345, 5.149, 5.199], "angles_deg": [90.0, 90.0, 99.3]}, "PBEsol": {"a_b_c_A": [5.311, 5.125, 5.186], "angles_deg": [90.0, 90.0, 99.5]}, "LDA": {"a_b_c_A": [5.253, 5.082, 5.159], "angles_deg": [90.0, 90.0, 99.4]}, "gap_eV": {"r²SCAN+rVV10": 4.15, "r²SCAN": 4.19, "PBEsol": 3.62, "LDA": 3.6, "HSE06": 5.22}, "last_filled_and_first_empty_levels'_shifts_from_the_polar_phase_eV": {"HSE06": [0.05, -0.29]}, "lowest_sites_found": [{"what": "F", "bonded_sites": ["Al", "Zr", "Zr"], "nearest_dopant_A": 2.0}]}, "antipolar orthorhombic (Pbca)": {"search": "PET-MAD relaxed 91 starts, of which 91 kept this phase, and r²SCAN+rVV10 refined 18.", "r²SCAN+rVV10": {"a_b_c_A": [5.251, 5.025, 5.078], "volume_per_cation_site_A3": 33.49, "by_element": {"Al": {"coordination": 4.8, "bond_A": 1.93, "bader_charge_e": 2.59}, "Zr": {"coordination": 6.8, "bond_A": 2.148, "bader_charge_e": 2.69}, "O": {"coordination": 3.4, "bond_A": 2.138, "bader_charge_e": -1.35}, "F": {"coordination": 2.7, "bond_A": 2.241, "bader_charge_e": -0.83}}}, "r²SCAN": {"a_b_c_A": [5.261, 5.038, 5.092]}, "PBEsol": {"a_b_c_A": [5.239, 5.015, 5.066]}, "LDA": {"a_b_c_A": [5.202, 4.979, 5.025]}, "gap_eV": {"r²SCAN+rVV10": 4.28, "r²SCAN": 4.27, "PBEsol": 3.75, "LDA": 3.78, "HSE06": 5.4}, "last_filled_and_first_empty_levels'_shifts_from_the_polar_phase_eV": {"HSE06": [-0.07, -0.23]}, "lowest_sites_found": [{"what": "F", "bonded_sites": ["Al", "Zr", "Zr"], "nearest_dopant_A": 2.1}]}, "tetragonal (P4₂/nmc)": {"search": "PET-MAD relaxed 91 starts, of which 91 kept this phase, and r²SCAN+rVV10 refined 9.", "r²SCAN+rVV10": {"a_b_c_A": [5.2, 5.077, 5.077], "volume_per_cation_site_A3": 33.5, "by_element": {"Al": {"coordination": 4.6, "bond_A": 1.848, "bader_charge_e": 2.6}, "Zr": {"coordination": 6.6, "bond_A": 2.15, "bader_charge_e": 2.7}, "O": {"coordination": 3.2, "bond_A": 2.137, "bader_charge_e": -1.35}, "F": {"coordination": 1.1, "bond_A": 1.92, "bader_charge_e": -0.88}}, "rms_shift_from_the_pure_phase_A": 0.12, "share_of_Hf_and_Zr_with_eight_bonds_of_those_that_vacancies_allow": 1}, "r²SCAN": {"a_b_c_A": [5.227, 5.087, 5.087]}, "PBEsol": {"a_b_c_A": [5.177, 5.065, 5.065]}, "LDA": {"a_b_c_A": [5.103, 5.029, 5.029]}, "gap_eV": {"r²SCAN+rVV10": 4.59, "r²SCAN": 4.6, "PBEsol": 4.02, "LDA": 4.0, "HSE06": 5.72}, "last_filled_and_first_empty_levels'_shifts_from_the_polar_phase_eV": {"HSE06": [-0.14, 0.02]}, "lowest_sites_found": [{"what": "F", "bonded_sites": ["Al", "Zr", "Zr", "Zr"], "nearest_dopant_A": 2.1}]}, "non-polar orthorhombic (Pbcn)": {"search": "PET-MAD relaxed 91 starts, of which 90 kept this phase, and r²SCAN+rVV10 refined 13.", "not_found": "In r²SCAN+rVV10 it relaxed to a structure nearer to the tetragonal phase. It ended 0.12 Å rms from the pure tetragonal phase, with 0 atoms over 0.7 Å from its sites, and 3% of the way to the antipolar phase. That end lies at +18.6 meV per formula unit from the polar phase."}}, "r²SCAN+rVV10_structure_of_the_polar_phase": {"cell_A": [[10.551, 0.0, 0.0], [0.0, 10.099, 0.0], [0.0, 0.0, 10.159]], "fractional_positions": {"Al": "0.0406 0.0110 0.0227", "Zr": "0.0156 0.0096 0.4977; 0.9864 0.2364 0.2417; 0.9821 0.2388 0.7520; 0.0144 0.5110 0.9995; 0.0135 0.5042 0.4991; 0.9863 0.7426 0.2509; 0.9861 0.7412 0.7427; 0.2376 0.0065 0.2517; 0.2276 0.0080 0.7564; 0.2619 0.2429 0.0004; 0.2648 0.2406 0.5004; 0.2346 0.5080 0.2501; 0.2326 0.5085 0.7488; 0.2635 0.7439 0.0003; 0.2651 0.7416 0.5003; 0.5132 0.0093 0.9995; 0.5152 0.0102 0.4991; 0.4861 0.2420 0.2496; 0.4821 0.2423 0.7485; 0.5127 0.5080 0.9983; 0.5155 0.5081 0.5005; 0.4848 0.7407 0.2509; 0.4825 0.7426 0.7493; 0.7373 0.0080 0.2450; 0.7324 0.0111 0.7466; 0.7649 0.2409 0.9963; 0.7671 0.2413 0.4954; 0.7364 0.5053 0.2499; 0.7356 0.5090 0.7511; 0.7570 0.7438 0.0057; 0.7645 0.7425 0.4996", "O": "0.1387 0.1371 0.1258; 0.1169 0.1446 0.3753; 0.1336 0.1446 0.6290; 0.1001 0.1358 0.8847; 0.0691 0.4062 0.1740; 0.1834 0.4093 0.4296; 0.0657 0.4099 0.6786; 0.1808 0.4093 0.9262; 0.1350 0.6438 0.1261; 0.1150 0.6423 0.3759; 0.1324 0.6452 0.6252; 0.1119 0.6485 0.8758; 0.0666 0.9093 0.1779; 0.1833 0.9088 0.4292; 0.0646 0.9099 0.6779; 0.1776 0.9129 0.9397; 0.3870 0.1065 0.1261; 0.3668 0.1061 0.3759; 0.3829 0.1059 0.6259; 0.3581 0.1096 0.8762; 0.3168 0.3400 0.1796; 0.4334 0.3400 0.4299; 0.3159 0.3426 0.6782; 0.4305 0.3416 0.9290; 0.3847 0.6062 0.1258; 0.3654 0.6060 0.3758; 0.3835 0.6073 0.6250; 0.3621 0.6075 0.8755; 0.3181 0.8396 0.1808; 0.4329 0.8408 0.4303; 0.3120 0.8404 0.6833; 0.4308 0.8428 0.9283; 0.6376 0.1420 0.1234; 0.6172 0.1432 0.3725; 0.6331 0.1467 0.6228; 0.6062 0.1424 0.8746; 0.5677 0.4085 0.1778; 0.6818 0.4086 0.4271; 0.5663 0.4116 0.6810; 0.6822 0.4117 0.9280; 0.6345 0.6421 0.1259; 0.6156 0.6433 0.3756; 0.6353 0.6439 0.6261; 0.6115 0.6456 0.8768; 0.5689 0.9063 0.1762; 0.6840 0.9103 0.4276; 0.5644 0.9095 0.6774; 0.6858 0.9108 0.9287; 0.8979 0.1012 0.1064; 0.8679 0.1049 0.3665; 0.8837 0.1069 0.6177; 0.8476 0.1251 0.8588; 0.8184 0.3363 0.1783; 0.9332 0.3397 0.4225; 0.8170 0.3461 0.6705; 0.9278 0.3523 0.9225; 0.8847 0.6063 0.1256; 0.8643 0.6062 0.3759; 0.8852 0.6075 0.6253; 0.8639 0.6270 0.8766; 0.8171 0.8381 0.1805; 0.9339 0.8401 0.4309; 0.8177 0.8419 0.6817", "F": "0.9402 0.8730 0.9377"}}, "run_times": ["one phase's search with PET-MAD, and its r²SCAN+rVV10 relaxations in our DFT code, 10 runs (96 atoms): 423 to 3,365 s each on 8 vCPUs (AMD EPYC, Intel Xeon).", "tighter r²SCAN+rVV10 relaxations of the phases in our DFT code, 4 runs (96 atoms): 50 to 221 s each on 8 vCPUs (AMD EPYC, Intel Xeon).", "r²SCAN+rVV10 single points in our DFT code, with a search for lower electronic states and Bader charges (96 atoms): 1,138 s on 8 vCPUs (AMD EPYC).", "the phases, bands and saddle relaxed again in r²SCAN, in our DFT code, with steps from PET-MAD (96 atoms): 2,169 s on 8 vCPUs (AMD EPYC).", "tighter r²SCAN relaxations of the phases in our DFT code (96 atoms): 307 s on 8 vCPUs (Intel Xeon).", "r²SCAN single points in our DFT code, with a search for lower electronic states (96 atoms): 502 s on 8 vCPUs (AMD EPYC).", "the phases, bands and saddle relaxed again in PBEsol, in our DFT code, with steps from PET-MAD (96 atoms): 747 s on 8 vCPUs (AMD EPYC).", "tighter PBEsol relaxations of the phases in our DFT code (96 atoms): 386 s on 8 vCPUs (Intel Xeon).", "PBEsol single points in our DFT code, with a search for lower electronic states (96 atoms): 280 s on 8 vCPUs (Intel Xeon).", "the phases, bands and saddle relaxed again in LDA, in our DFT code, with steps from PET-MAD (96 atoms): 2,477 s on 8 vCPUs (Intel Xeon).", "tighter LDA relaxations of the phases in our DFT code (96 atoms): 179 s on 8 vCPUs (Intel Xeon).", "LDA single points in our DFT code, with a search for lower electronic states (96 atoms): 247 s on 8 vCPUs (Intel Xeon).", "HSE06 single points in our DFT code, with a search for lower electronic states (96 atoms): 1,973 s on 16 vCPUs (Intel Xeon).", "r²SCAN+rVV10 single points in our DFT code, with a search for lower electronic states (96 atoms): 418 s on 8 vCPUs (Intel Xeon).", "HSE06 single points in our DFT code, with a search for lower electronic states (96 atoms): 70 s on one H100."]}